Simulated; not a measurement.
{"film": "amorphous Ga–Zn oxide (Ga:Zn = 1:2)", "defect": "an oxygen vacancy", "method": "Plane-wave PAW DFT in VASP 6.6.1, with the potentials In_d, Ga_d_GW, Zn, O and H, at 450 eV, in a periodic amorphous cell of about 72 metal atoms, made self-consistent at the one k-point (¼, ¼, ¼). Each run begins with a rough one in PBEsol, which in a charged cell gives a BRMIX warning, as it starts from neutral atoms. Every run is a single point at a structure that r²SCAN relaxed in our DFT code, in a cell that a learned potential had quenched. A defect's structure is a minimum from a search about one site. It needn't be the lowest there, nor its charge the stable one. The cell has one defect for about 100 O, and a uniform background cancels any charge. Its O are matched to the perfect film's by the least movement, which also names any vacant site, and a distance from the defect is from the nearest of that site and its H. r²SCAN and LAK are meta-GGAs, and HSE06 is a screened hybrid. A shift is a core electron's binding energy, as XPS sees it, less its element's mean in the perfect cell. An initial-state shift has no hole, and is that of the depth of r²SCAN's 1s level, for the metals too. A shift with the hole comes from the cost in total energy of taking an electron from one atom's O 1s, In 3d, Ga 2p or Zn 2p shell and out of the cell, while the valence electrons relax, without spin, and the atoms and the other core electrons are held. That cost less the 1s level's depth is set against its mean over eight O, or two atoms of that metal, drawn at random from the perfect cell, and the difference is added to the initial-state shift. A defect's cell is aligned with the perfect one on the levels of the half of the atoms that lie furthest from the defect. The atoms described are any hydroxyl's O, the nearest metal to any H on metal and, where electrons are trapped, the nearby metal or pair of metals whose spheres gain most s electrons in r²SCAN. Beside an H, those must also match the metals that hold the electrons in our DFT code. If that leaves no O or no metal, the most changed one is added, which is that within 4 Å whose 1s level the defect moves most, up or down. In, Ga and Zn count as bonded to O within 2.65, 2.35 and 2.5 Å, and to H within 2.45, 2.2 and 2.25, and H to O within 1.3.", "film's_making": "The film is modelled by 7 cubic, periodic and stoichiometric cells of 156 atoms, with no surface and no hydrogen of their own. A learned potential cooled each from a melt, at 30 K/ps from 1,900 to 700 K, at no pressure. Most compositions were cooled more slowly, but those like this one then tend to crystallise. 1 more of this film's cells was dropped for beginning to crystallise. r²SCAN relaxed the cells to zero pressure, though a cube keeps a shear stress of about 1 GPa, and aged them: it put a vacancy (neutral, and +2) or a proton at each O, or a hydride beside each metal atom, relaxed, undid that and relaxed again, and kept any form that was over 0.04 eV lower with no O–O or metal–metal bond. A wider search can still find lower ones. A sputtered or ALD film isn't made so, and its structure may differ.", "known_errors": "An initial-state shift can have the wrong sign beside a defect: in our first 450 or so defects, r²SCAN's hole added 0.4 to 1.0 eV at a hydroxyl, and took 0.3 to 1.0 eV from a metal with trapped electrons, 0.2 ± 0.1 from a hydride's metal and 0.1 ± 0.2 from an O beside a vacancy. Beside a charged defect that was alone, with no free carriers, the shifts would be roughly 0.2 eV higher for each positive charge and lower for each negative one, which can be 100% of them, and that isn't added. The few drawn atoms leave the zero of the shifts with a hole unsure by about 0.04 eV, or 8% of a shift of 0.5 eV. In five defects' cells, a cutoff of 600 eV or four k-points moved r²SCAN's shifts by at most 0.01 eV, or 2% of their mean size. Between gases, such shifts were within about 5% of those of PySCF with all electrons, though each metal had only two or three gases. No larger cell was tried, and no second code has repeated a film.", "lab_check": "Against hydroxyls' measured O 1s shifts in eight crystalline hydroxides and oxyhydroxides, r²SCAN's were 14% (0.16 eV) off on average, mostly too small, which passes our bar of 25%. LAK's and HSE06's were 12% off. In amorphous InGaZnO₄, ZnGa₂O₄ and ZnAl₂O₄, seven separations of O 1s from a metal's line, less the same in that metal's own oxide, were 92% (0.23 eV) off in r²SCAN, which misses that bar, though the sources themselves scatter by 0.1 to 0.3 eV. The shifts of metal–metal bonds in GaSe and InSe had the right sign and were 33% too small, but are too few for a test. No shift at a vacancy or a hydride was checked.", "series": "XPS shifts: oxygen vacancies in amorphous Ga–Zn oxide (Ga:Zn = 1:2)", "cell": {"name": "cell 6, site 99", "atoms_with_no_defect": "Ga24 Zn48 O84", "side_Å": 12.54, "film's_density_g/cm³": 5.14}, "charge": "0", "metals_about_the_vacant_site_in_the_perfect_film": "Ga3Zn", "atoms_within_4_Å_of_the_defect_or_described_below,_by_their_numbers_in_this_cell,_xyz_in_Å": "the vacant site: 0.00 0.00 0.00; Ga 18: 0.11 -1.55 0.08; Ga 14: 1.20 0.55 -1.05; Ga 9: -0.73 0.50 1.86; Zn 65: -1.88 1.01 -1.01; O 126: -2.20 0.92 0.88; O 129: 0.41 1.86 1.81; O 133: 0.68 2.33 -1.22; O 144: -1.51 -2.06 0.97; O 106: -2.09 -0.79 -1.69; O 90: 1.71 -2.17 0.82; O 86: -0.01 -2.59 -1.47; O 95: 1.13 -0.29 -2.74; O 75: 3.00 0.52 -0.56; Ga 20: -0.55 -1.25 -2.78; Zn 24: 0.30 3.34 0.48; O 88: -0.75 -0.45 3.40; Zn 56: -3.36 -1.79 0.30; O 98: -2.14 2.15 -2.47; Zn 37: 3.22 -2.22 -0.44", "atoms": [{"line": "O 1s of atom 126", "is": "the most changed O within 4 Å", "neighbours_(and_how_many_O_each_metal_has)": "Ga at 1.81 Å (3 O), Ga at 1.85 Å (4 O), Zn at 1.92 Å (3 O)", "from_the_defect_Å": 2.54, "in_the_perfect_film": "Ga at 1.82 Å (4 O), Ga at 1.82 Å (4 O), Zn at 1.93 Å (4 O)", "moved_from_there_Å": 0.11, "initial-state_shift_in_r²SCAN_eV": 0.79, "of_which_the_change_from_the_perfect_film_eV": 0.49, "shift_with_the_hole_eV": {"r²SCAN": 0.89, "LAK": 0.9, "HSE06": 0.94}}, {"line": "Ga 2p of atom 18", "is": "a metal with a share of the trapped electrons", "neighbours": "O at 1.86, 1.87 and 1.92 Å; nearest metal Ga at 2.62 Å", "from_the_defect_Å": 1.56, "in_the_perfect_film": "O at 1.83, 1.84, 1.85 and 1.87 Å; nearest metal Zn at 2.88 Å", "moved_from_there_Å": 0.33, "s_electrons_gained_in_r²SCAN": 0.07, "initial-state_shift_in_r²SCAN_eV": 0.28, "of_which_the_change_from_the_perfect_film_eV": 0.08, "shift_with_the_hole_eV": {"r²SCAN": -0.26, "LAK": -0.24, "HSE06": -0.27}}, {"line": "Ga 2p of atom 14", "is": "a metal with a share of the trapped electrons", "neighbours": "O at 1.86, 1.87 and 1.89 Å; nearest metal Ga at 2.62 Å", "from_the_defect_Å": 1.69, "in_the_perfect_film": "O at 1.84, 1.84, 1.86 and 1.91 Å; nearest metal Zn at 2.90 Å", "moved_from_there_Å": 0.27, "s_electrons_gained_in_r²SCAN": 0.06, "initial-state_shift_in_r²SCAN_eV": 0.27, "of_which_the_change_from_the_perfect_film_eV": 0.11, "shift_with_the_hole_eV": {"r²SCAN": -0.28, "LAK": -0.27, "HSE06": -0.29}}], "other_atoms_within_4_Å": {"columns": "the atom (and its neighbours), its distance from the defect in Å, its initial-state shift in r²SCAN, and the change in that from the perfect film, in eV", "rows": ["Ga 9 (3 O, was 4 O) 2.06 0.78 0.55", "Zn 65 (3 O, was 4 O) 2.36 1.00 0.45", "O 129 (GaZn2) 2.63 -0.09 0.29", "O 133 (GaZn2) 2.72 0.01 -0.02", "O 144 (Ga2Zn) 2.74 0.32 0.02", "O 106 (Ga2Zn) 2.80 0.12 0.12", "O 90 (Ga2Zn) 2.88 -0.06 -0.22", "O 86 (Ga2Zn, was Ga2Zn2) 2.97 -0.37 -0.23", "O 95 (Ga2Zn) 2.98 -0.04 -0.19", "O 75 (Ga2Zn) 3.10 0.18 -0.09", "Ga 20 (5 O) 3.10 -0.03 -0.06", "Zn 24 (4 O) 3.38 -0.20 0.12", "O 88 (Ga2Zn) 3.51 0.62 0.17", "Zn 56 (4 O) 3.82 0.35 0.00", "O 98 (GaZn3) 3.91 0.37 0.07", "Zn 37 (4 O) 3.94 0.58 -0.08"]}, "initial-state_shifts_in_r²SCAN_of_the_cell's_83_O": {"mean_change_from_the_perfect_film_of_the_11_within_4_Å_eV": 0.04, "greatest_eV": {"here": 0.81, "at_the_same_sites_in_the_perfect_film": 0.89}, "number_over_+0.8_eV": {"here": 1, "at_the_same_sites_in_the_perfect_film": 1}}, "mean_seconds_for_one_hole_on_16_vCPUs,_with_the_last_two_starting_from_r²SCAN's_orbitals": {"the start in PBEsol": 246, "r²SCAN": 307, "LAK": 298, "HSE06": 2359}, "run_times": ["r²SCAN ground state, with core levels and field gradients, in VASP, 2 runs (155 to 156 atoms): 317 to 522 s each on 16 vCPUs (AMD EPYC).", "single points with a core hole in r²SCAN, then LAK, then HSE06, in VASP, 3 runs (155 atoms): 2,567 to 4,185 s each on 16 vCPUs (AMD EPYC, Intel Xeon).", "LAK ground state, with core levels and field gradients, in VASP (155 atoms): 510 s on 16 vCPUs (AMD EPYC).", "HSE06 ground state, with core levels and field gradients, in VASP (155 atoms): 2,455 s on 16 vCPUs (AMD EPYC)."]}